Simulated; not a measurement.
{"formula": "Y3InO", "space_group": "Ama2", "property": "electric field gradients and quadrupole couplings", "method": {"name": "r²SCAN+rVV10", "program": "dft", "known_error": "In our tests on 74 crystals, 83 quadrupole couplings of various elements lay typically 10% from the measured ones, and within 25% four times in five, though small ones can be far off."}, "notes": ["The gradients are for atoms at rest. Vzz is the tensor's principal value of largest size. A coupling is the size of eQVzz/h, for the isotope's tabulated quadrupole moment Q (Stone, IAEA, INDC(NDS)-0833, 2021). A site's number counts its element's sites in the structure's order.", "Spin–orbit coupling is left out, which can move the gradients at and beside In. In our tests it moved some heavy elements' by next to nothing, and Bi's in Bi₂Se₃ by over half."], "caution": "Some of these results are doubtful; see the notes after them.", "values": {"sites": {"Y1": {"Vzz_1e21_V_per_m2": 4.29, "asymmetry": 0.73}, "Y2": {"Vzz_1e21_V_per_m2": 11.8, "asymmetry": 0.87}, "Y3": {"Vzz_1e21_V_per_m2": 9.26, "asymmetry": 0.58}, "In": {"Vzz_1e21_V_per_m2": -5.94, "asymmetry": 0.83, "Vzz_axis": "along a", "isotope": "115In", "quadrupole_coupling_size_MHz": 111, "highest_NQR_line_MHz": 17.4}, "O": {"Vzz_1e21_V_per_m2": -1.53, "asymmetry": 0.08, "isotope": "17O", "quadrupole_coupling_size_MHz": 0.95, "highest_NQR_line_MHz": 0.285}}}, "structure": {"cell": {"a": 5.349, "b": 11.062, "c": 8.576}, "sites": [["Y", "4b", 0.25, 0.1056, 0], ["Y", "4b", 0.25, 0.1094, 0.4083], ["Y", "4b", 0.25, 0.3924, 0.1969], ["In", "4b", 0.25, 0.3185, 0.6857], ["O", "4a", 0, 0, 0.5474]], "relaxed_in": "r²SCAN+rVV10", "starting_structure": "a calculated one from the Alexandria database"}, "ground_state": {"method": "r²SCAN+rVV10", "program": "dft", "energy_above_hull_meV_per_atom": 39, "magnetic_order": "none"}, "notes_on_the_results": {"notes": ["By Löwdin's projections, In's p orbital along the axis of Vzz holds 1.00 electrons, and the two across it 0.93 each on average. These counts move charge from anions to cations, so they compare only between sites with like neighbours, and to about 0.03 electron. In our tests an imbalance of under 0.2 electron followed the gradient poorly.", "At Y1, Y2, Y3 and O, a coarser mesh of k-points may change the gradient by up to a quarter, or by 0.04 × 10²¹ V/m² where it is small.", "Where the asymmetry is near 1, Vzz's sign and axis say little.", "The remaining notes are on the crystal's structure and ground state.", "The crystal lies 39 meV per atom above another structure of this formula, one built by analogy with a form of Pr₃InO, in space group Pm-3m."]}, "run_times": {"this_property": ["r²SCAN+rVV10 single point with electric field gradients, 2 runs (10 atoms): 23 s (720 k-points) and 36 s (1,600 k-points) on 16 vCPUs (AMD EPYC).", "r²SCAN+rVV10 single point (10 atoms, 360 k-points): 15 s on 16 vCPUs (AMD EPYC).", "Together these used 20 vCPU-minutes."]}}